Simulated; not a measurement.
{"formula": "Nb6VRu5", "space_group": "Cmmm", "property": "plasma frequency and Fermi velocity", "method": {"name": "r²SCAN", "program": "The DFT code and BoltzTraP2 26.3.1", "known_error": "In our tests on 28 metals, its plasma frequencies missed the measured ones by 13% in the median and were mostly too high, most of all in the magnets Fe and FeSn, at 1.7 and 2.6 times the measured."}, "notes": ["BoltzTraP2 interpolated the bands from 478 irreducible k-points. The sums over the Fermi surface are at 300 K, without spin–orbit coupling. The plasma frequency is Drude's, unscreened. All electrons are taken to have one mean free path λ, which isn't calculated. Correlations that make electrons heavier are left out."], "values": {"plasma_frequency_eV": 3.42, "rms_fermi_velocity_1e5_m_per_s": 2.89, "resistivity_times_mean_free_path_1e-16_ohm_m2": 13.9, "lowest_plasma_frequency_eV": 2.76, "highest_plasma_frequency_eV": 3.91, "resistivity_times_mean_free_path_along_best_axis_1e-16_ohm_m2": 10.9, "resistivity_times_mean_free_path_along_worst_axis_1e-16_ohm_m2": 20.3}, "structure": {"cell": {"a": 4.443, "b": 13.381, "c": 6.327}, "sites": [["Nb", "4k", 0, 0, 0.2447], ["Nb", "8n", 0, 0.3377, 0.246], ["V", "2b", 0.5, 0, 0], ["Ru", "2c", 0.5, 0, 0.5], ["Ru", "4i", 0, 0.1694, 0], ["Ru", "4j", 0, 0.1698, 0.5]], "relaxed_in": "r²SCAN", "starting_structure": "a calculated one from the Alexandria database"}, "ground_state": {"method": "r²SCAN", "program": "dft", "energy_above_hull_meV_per_atom": 34, "magnetic_order": "none"}, "notes_on_the_results": {"notes": ["The plasma frequency is 3.91 eV along c, 3.48 along a and 2.76 along b, with a root mean square of 3.42. On their own k-mesh, these sums have 0.84 states per eV and atom at the Fermi level.", "The resistivity times λ is 10.9 × 10⁻¹⁶ Ω m² along c, 13.4 along a and 20.3 along b, with a harmonic mean of 13.9."]}, "run_times": {"this_property": ["r²SCAN single point with band energies, 5 runs (12 atoms, 270 k-points): from 8 s (bands at 83 k-points) to 36 s (bands at 320 k-points) on 16 vCPUs, summing to 90 s.", "BoltzTraP2, band interpolation and Boltzmann transport, 3 runs (12 atoms, 11 bands): from 4 s (192 irreducible k-points) to 5 s (83 irreducible k-points) on 4 vCPUs (AMD EPYC), summing to 13 s.", "Together these used 25 vCPU-minutes."]}}